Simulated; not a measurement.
{"formula": "Zr2MnIr4Si3", "space_group": "P-4m2", "property": "relaxed structure and formation energy", "method": {"name": "r²SCAN", "program": "dft", "known_error": "On magnetic metals in our tests, it missed measured formation enthalpies by 0.08 eV per atom and volumes by 2% on average. Its competing phases and elements may have used any of our builds. Put on one zero, their energies agreed within 0.13 meV per atom in nine of ten, but about one magnetic run in fifty ended in another state."}, "notes": ["A learned potential took the relaxation's first steps, and DFT finished it. No distortion of lower symmetry was looked for, except any that an order of spins or orbitals brings, so the crystal may be unstable against one.", "The values with spin–orbit coupling rest on a further run, with no atom moved and the spins started along c. All the others leave it out.", "The hull is built from a list of measured and predicted phases of these elements, in the same method. Most of those were relaxed by a learned potential and then loosely by DFT, which in a few left the potential's cell as it was.", "In our tests the cohesive energies of 22 transition metals missed by 0.4 eV per atom on average, and a compound carries its elements' errors in proportion.", "The states at the Fermi level are averaged over about 0.1 eV.", "A label such as Ir1 counts that element's sites, in the structure's order.", "Our list of phases has no other structure of this formula, so none was compared.", "r²SCAN can give a metal moments that are too large, or that the real one lacks, and can choose the wrong order."], "values": {"formation_energy_eV_per_atom": -0.922, "energy_above_hull_meV_per_atom": 78, "cohesive_energy_eV_per_atom": 6.63, "band_gap_eV": 0.0, "states_at_fermi_level_per_eV_per_atom": 0.47, "unenhanced_sommerfeld_coefficient_mJ_per_K2_per_mol_of_atoms": 1.11, "density_g_per_cm3": 11.42, "volume_Å3_per_atom": 15.85, "magnetic_order": "antiferromagnetic", "kind_of_order_is_decided_in_this_method": true, "net_moment_μB_per_formula_unit": 0.0, "formation_energy_with_spin_orbit_eV_per_atom": -0.914, "band_gap_with_spin_orbit_eV": 0.0, "states_at_fermi_level_with_spin_orbit_per_eV_per_atom": 0.4, "dimensions_of_bonding": 3, "is_polar": false, "nearest_neighbours_Å": {"Ir–Si": 2.28, "Mn–Ir": 2.41, "Zr–Ir": 3.05}, "neighbours": {"Zr": "8 Ir (4 at 3.05 and 4 at 3.17 Å), 6 Si (4 at 3.06 and 2 at 3.19 Å) and 2 Mn at 3.19 Å", "Mn": "4 Ir at 2.41 Å, 4 Si at 2.83 Å and 4 Zr at 3.19 Å [distorted cuboctahedron]", "Ir1 and Ir2": "4 Si at 2.39 Å, 4 Ir at 2.83 Å and 4 Zr at 3.17 Å [distorted cuboctahedron]", "Ir3": "3 Si (1 at 2.28 and 2 at 2.41 Å), 2 Mn at 2.41 Å and 4 Zr at 3.05 Å", "Si1": "4 Ir at 2.41 Å, 4 Mn at 2.83 Å and 4 Zr at 3.19 Å [distorted cuboctahedron]", "Si2": "5 Ir (1 at 2.28 and 4 at 2.39 Å) and 4 Zr at 3.06 Å"}, "shortest_distances_of_other_pairs_Å": {"Si–Si": 3.86}, "lowest_mixture_of_other_formulas": [{"formula": "ZrIrSi", "space_group": "Pnma", "share_of_atoms": 0.375, "formation_energy_eV_per_atom": -1.2, "structure_is_from": "the Materials Project"}, {"formula": "Zr3Ir7Si4", "space_group": "C2/m", "share_of_atoms": 0.35, "formation_energy_eV_per_atom": -1.044, "structure_is_by_analogy": true}, {"formula": "MnIrSi", "space_group": "Pnma", "share_of_atoms": 0.225, "formation_energy_eV_per_atom": -0.715, "structure_is_from": "the Materials Project"}, {"formula": "MnIr", "space_group": "P4/mmm", "share_of_atoms": 0.05, "formation_energy_eV_per_atom": -0.471, "structure_is_by_analogy": true}], "energy_above_that_mixture_meV_per_atom": 78}, "structure": {"cell": {"a": 4.006, "c": 9.878}, "sites": [["Zr", "2g", 0, 0.5, 0.2514], ["Mn", "1a", 0, 0, 0], ["Ir", "1c", 0.5, 0.5, 0.5], ["Ir", "1d", 0, 0, 0.5], ["Ir", "2g", 0, 0.5, 0.8636], ["Si", "1b", 0.5, 0.5, 0], ["Si", "2g", 0, 0.5, 0.6327]], "relaxed_in": "r²SCAN", "before_relaxation": {"source": "a calculated one from the Alexandria database", "space_group": "P-4m2", "cell": {"a": 4.02, "c": 9.904}, "sites": [["Zr", "2g", 0, 0.5, 0.2495], ["Mn", "1a", 0, 0, 0], ["Ir", "1c", 0.5, 0.5, 0.5], ["Ir", "1d", 0, 0, 0.5], ["Ir", "2g", 0, 0.5, 0.8664], ["Si", "1b", 0.5, 0.5, 0], ["Si", "2g", 0, 0.5, 0.6338]]}}, "notes_on_the_results": {"notes": ["The formation energy is relative to ω-Zr (lower in r²SCAN than its usual form), antiferromagnetic δ-Mn (lower in r²SCAN than its usual form), fcc Ir and diamond Si."]}, "run_times": {"relaxation_and_ground_state": ["The learned potential PET-OMat, first guess at the structure, which DFT may not use (10 atoms): 8 s on 4 vCPUs (AMD EPYC).", "r²SCAN single point, 8 runs: from 8 s (10 atoms, 196 k-points, light settings) to 28 s (20 atoms, 100 k-points, spin-polarised, light settings) on 4 vCPUs (AMD EPYC), summing to 2.3 min.", "r²SCAN single point, 4 runs (spin-polarised): from 15 s (10 atoms, 588 k-points) to 30 s (20 atoms, 128 k-points, light settings) on 16 vCPUs, summing to 94 s.", "r²SCAN relaxation, 2 runs (spin-polarised): 25 s (10 atoms, 256 k-points, 7 steps) and 53 s (20 atoms, 147 k-points, 6 steps) on 16 vCPUs (Intel Xeon).", "r²SCAN single point with band energies (20 atoms, 288 k-points, bands at 87 k-points, spin-polarised): 46 s on 16 vCPUs (AMD EPYC).", "r²SCAN single point with density of states (20 atoms, 75 k-points, 600-point k-mesh for the density of states, spin-polarised): 55 s on 16 vCPUs (Intel Xeon).", "r²SCAN+SOC single point with density of states (20 atoms, 75 k-points, 600-point k-mesh for the density of states): 72 s on 16 vCPUs (Intel Xeon).", "Together these used 1.7 vCPU-hours."]}}